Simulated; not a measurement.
{"formula": "Ba5Pt2Zn5", "space_group": "C2/m", "property": "orbital make-up of the electronic states", "method": {"name": "r²SCAN, with Löwdin's projections of the states", "program": "our DFT code", "known_error": "In our tests on 61 crystals, our DFT code and VASP agreed within 0.05 eV on a centre and 1 point on a share nine times in ten, but another choice of orbitals often changes a share by 10 to 60% of itself, and typically moves a centre by 0.1 eV, or by 0.3 for an early metal's d and 0.7 for a metal's p."}, "notes": ["Our DFT code projects the states on free atoms' orbitals, made orthogonal by Löwdin's method, and our own script averages over energy, so counts and shares are approximate.", "A shell's centre is the mean energy of the middle 80% of its filled states, over all its element's atoms, and its marks are the means around their 10% and 90% points. Its count includes its share of the bonds, so a formally empty shell has one too.", "In our tests against measurement (in arXiv:1505.05245 and arXiv:2007.11150), r²SCAN put the d states of Zn and Cd 1.6 to 3.2 eV too high.", "Energies are from the Fermi level, and states are counted down to −12 eV, or −17 for Ba 5p and Zn 3d. A shell may have gaps between its marks, so its centre is a mean and needn't be a level. Weight in a distant band can pull a mark far out, and the centre too.", "Densities of states are of both spins, and are converged to about 5%, except beside narrow peaks and in dips. Those at the Fermi level are averaged over about 0.1 eV, so beside a steep edge they take in its tail.", "The rest of the states lies in shells that aren't named, such as most elements' outer s, or in no orbital, as between the atoms. Most metals' empty p shells aren't projected on, so their neighbours' counts and shares take in part of that weight.", "The empty d shell of Ba is projected on for the shares, and not for the counts.", "The d shell of Ba is wide enough to take in part of the neighbours' states, so its weight at the Fermi level can be too high.", "These states are calculated without spin–orbit coupling, which would split Ba 5p and Pt 5d."], "values": {"filled_shells": {"Ba 5p": {"electrons_per_atom": 6.0, "centre_eV": -14.11, "lower_mark_eV": -14.5, "upper_mark_eV": -13.8}, "Pt 5d": {"electrons_per_atom": 9.5, "centre_eV": -3.02, "lower_mark_eV": -4.1, "upper_mark_eV": -2.4}, "Zn 3d": {"electrons_per_atom": 10.0, "centre_eV": -7.42, "lower_mark_eV": -7.6, "upper_mark_eV": -7.1}}, "states_at_the_fermi_level_per_eV_per_atom": 0.67, "mean_states_per_eV_per_atom_in_ranges_from_the_fermi_level": {"−1.5 to 0 eV": 0.42, "−0.3 to 0 eV": 0.66, "0 to 0.3 eV": 0.66, "0 to 1.5 eV": 0.88}, "shares_at_the_fermi_level_percent": {"Ba 5d": 58, "Pt 5d": 4, "the rest": 38}, "states_at_the_fermi_level_per_eV_per_atom_of_its_element": {"Ba 5d": 0.93, "Pt 5d": 0.17, "Zn 3d": 0.006}}, "structure": {"cell": {"a": 17.384, "b": 4.421, "c": 12.664, "beta": 129.61}, "sites": [["Ba", "2a", 0, 0, 0], ["Ba", "4i", 0.3101, 0, 0.4228], ["Ba", "4i", 0.3867, 0, 0.1924], ["Pt", "4i", 0.3855, 0, 0.7392], ["Zn", "2c", 0, 0, 0.5], ["Zn", "4i", 0.0738, 0, 0.315], ["Zn", "4i", 0.2944, 0, 0.8381]], "relaxed_in": "r²SCAN", "starting_structure": "a calculated one from the Alexandria database"}, "ground_state": {"method": "r²SCAN", "program": "our DFT code", "energy_above_hull_meV_per_atom": 59, "magnetic_order": "none"}, "notes_on_the_results": {"notes": ["Within 1.5 eV of the Fermi level the density of states, per eV and atom and averaged over about 0.1 eV, is highest (1.19) at +0.85 eV. Within 1.5 eV of the Fermi level it is lowest (0.23) at −1.10 eV."]}, "run_times": {"this_property": ["Our DFT code, r²SCAN single point with density of states, 2 runs (12 atoms, 9×9×9 k-mesh, 16×16×16 k-mesh for the density of states): 3.4 to 3.8 min each on 16 vCPUs (AMD EPYC).", "Of these, the runs added for the analysis of the shells (methods run: r²SCAN) used 54 vCPU-minutes.", "Of these, the runs added for the analysis of the Fermi level (methods run: r²SCAN) used 61 vCPU-minutes.", "A calculation may also rest on runs that weren't added for it."]}}